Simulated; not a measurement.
{"formula": "C22H30CdCl2N10O6S2", "space_group": "P-1", "property": "Bader charges", "method": {"name": "r²SCAN+rVV10, with Bader's analysis of the density", "program": "our DFT code", "known_error": "In our tests on over 100 crystals, our DFT code's and VASP's mean charges of an element differed by 0.01 e in the median, and by about 0.3 e at most, in perchlorates, where our DFT code's match a calculation with all the electrons."}, "notes": ["Sites are numbered by element in the order of the structure's list, and are given only where an element's atoms differ by 0.05 e or more.", "A Bader charge is not an oxidation state: in a salt it's usually smaller, and in an alloy it also counts how the atoms share the space.", "Our own script averages the atoms' charges, and gives any maximum of the density on a bond between two like atoms of a non-metal or metalloid to those atoms."], "caution": "The crystal's structure or ground state is in some doubt; see the notes after the results.", "structure": {"cell": {"a": 8.735, "b": 9.524, "c": 10.398, "alpha": 98.71, "beta": 112.37, "gamma": 104.67}, "sites": [["Cd", "1a", 0, 0, 0], ["C", "2i", 0.0531, 0.5873, 0.6839], ["C", "2i", 0.0582, 0.4508, 0.7148], ["C", "2i", 0.2196, 0.0435, 0.324], ["C", "2i", 0.2036, 0.7023, 0.708], ["C", "2i", 0.2175, 0.4268, 0.7661], ["C", "2i", 0.2415, 0.7346, 0.0657], ["C", "2i", 0.2886, 0.0305, 0.5682], ["C", "2i", 0.363, 0.6784, 0.7614], ["C", "2i", 0.3712, 0.5397, 0.7879], ["C", "2i", 0.4591, 0.4805, 0.1641], ["C", "2i", 0.4917, 0.2211, 0.5182], ["O", "2i", 0.1222, 0.2846, 0.4325], ["O", "2i", 0.2404, 0.4721, 0.3665], ["O", "2i", 0.24, 0.1003, 0.2289], ["N", "2i", 0.1146, 0.388, 0.3753], ["N", "2i", 0.2778, 0.612, 0.1008], ["N", "2i", 0.3358, 0.0877, 0.4621], ["N", "2i", 0.3704, 0.8503, 0.0755], ["N", "2i", 0.4412, 0.6053, 0.1396], ["H", "2i", 0.0618, 0.6343, 0.3023], ["H", "2i", 0.0999, 0.9494, 0.298], ["H", "2i", 0.1647, 0.9358, 0.5136], ["H", "2i", 0.1755, 0.52, 0.0866], ["H", "2i", 0.194, 0.809, 0.6897], ["H", "2i", 0.2247, 0.3212, 0.7906], ["H", "2i", 0.2734, 0.1192, 0.6375], ["H", "2i", 0.3387, 0.9346, 0.0331], ["H", "2i", 0.3485, 0.3867, 0.1534], ["H", "2i", 0.3921, -0.0065, 0.6365], ["H", "2i", 0.3995, 0.7973, 0.3981], ["H", "2i", 0.4665, 0.3185, 0.5646], ["H", "2i", 0.4897, 0.8402, 0.0935], ["H", "2i", 0.484, 0.7668, 0.7847], ["H", "2i", 0.5251, 0.2437, 0.4313], ["S", "2i", 0.03, 0.7299, 0.0163], ["Cl", "2i", 0.2285, 0.0751, 0.8961]], "relaxed_in": "r²SCAN+rVV10", "starting_structure": "a measured one from the Crystallography Open Database"}, "values": {"mean_charges_e": {"Cd": 1.22, "C": 0.36, "O": -0.75, "N": -0.78, "H": 0.16, "S": -0.11, "Cl": -0.72}, "charges_of_unlike_sites_e": {"C1": 0.22, "C2": 0.01, "C3": 1.51, "C4": 0.01, "C5": 0.0, "C6": 0.92, "C7": 0.34, "C8": -0.03, "C9": 0.0, "C10": 0.66, "C11": 0.34, "O1": -0.49, "O2": -0.5, "O3": -1.24, "N1": 0.36, "N2": -0.87, "N3": -1.31, "N4": -1.31, "N5": -0.77, "H1": 0.09, "H2": 0.09, "H3": 0.05, "H4": 0.47, "H5": 0.11, "H6": 0.11, "H7": 0.07, "H8": 0.49, "H9": 0.09, "H10": 0.04, "H11": 0.03, "H12": 0.08, "H13": 0.49, "H14": 0.1, "H15": 0.07}, "mean_basin_volumes_Å3": {"Cd": 15.6, "C": 9.6, "O": 16.7, "N": 12.0, "H": 5.7, "S": 27.6, "Cl": 32.3}}, "ground_state": {"method": "r²SCAN+rVV10", "program": "our DFT code", "energy_above_hull_meV_per_atom": 299, "magnetic_order": "none"}, "notes_on_the_results": {"notes": ["The remaining notes are on the crystal's structure and ground state.", "Its volume ends 6% smaller than in the measured structure from which it began. The calculation leaves out thermal and zero-point expansion.", "In our tests on crystals of molecules, so narrow a gap in r²SCAN+rVV10 was typically 25 to 40% narrower than HSE06's, which may itself be too narrow."]}, "run_times": {"this_property": ["Our DFT code, r²SCAN+rVV10 single point with Bader charges (73 atoms, 64 k-points): 85 s on 16 vCPUs (Intel Xeon)."]}}